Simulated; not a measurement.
{"formula": "HgCr2S4", "space_group": "Fd-3m", "property": "relaxed structure and ground state", "method": {"name": "SCAN", "program": "VASP 6.6.1", "in_general": "The crystal is relaxed with density functional theory in VASP, a plane-wave PAW code, using SCAN, a meta-GGA functional, with spin. DFT starts from a learned potential's guess (PET-MAD or PET-OMat) where that lies near the starting structure, and from the starting structure too where the guess goes far. A few collinear magnetic orders are tried wherever a moment survives, and the relaxation keeps the starting symmetry unless such an order lowers it. All this is at 0 K, for perfectly ordered crystals, without zero-point energy, spin–orbit coupling, a Hubbard U or long-range dispersion forces. VASP gives the energies, forces and stresses, and our own optimiser moves the atoms and the cell, with the stress corrected for the finite cutoff."}, "structure": {"origin_choice": 2, "cell": {"a": 10.269}, "sites": [["Hg", "8a", 0.125, 0.125, 0.125], ["Cr", "16d", 0.5, 0.5, 0.5], ["S", "32e", 0.2656, 0.2656, 0.2656]], "relaxed_in": "SCAN", "starting_structure": "a calculated one from the Materials Project", "before_relaxation": {"space_group": "Fd-3m", "origin_choice": 2, "cell": {"a": 10.3}, "sites": [["Hg", "8a", 0.125, 0.125, 0.125], ["Cr", "16d", 0.5, 0.5, 0.5], ["S", "32e", 0.2659, 0.2659, 0.2659]]}}, "values": {"volume_Å3_per_atom": 19.34, "density_g_per_cm3": 5.31, "formation_energy_eV_per_atom": -0.866, "band_gap_eV": 0.32, "least_direct_gap_eV": 0.36, "magnetic_order": "ferromagnetic", "net_spin_moment_μB_per_formula_unit": 6.0, "largest_atomic_spin_moment_μB": 2.72}, "notes_on_the_results": {"notes": ["Relaxed HgCr₂S₄: space group Fd-3m, 14 atoms in the primitive cell, 19.34 Å³ per atom, 5.31 g/cm³", "Neighbours: Hg has 4 S at 2.50 Å [HgS₄ tetrahedron]. Cr has 6 S at 2.42 Å [CrS₆ octahedron, angles 82 to 98°]. S has 3 Cr at 2.42 Å and 1 Hg at 2.50 Å. The shortest Cr–Cr distance is 3.63 Å.", "Formation energy: −0.866 eV per atom, from simple cubic Hg (space group Pm-3m; SCAN puts this form 1 meV per atom lower than α-Hg), antiferromagnetic bcc Cr (space group Im-3m) and orthorhombic S₈ (space group Fddd).", "Magnetism: ferromagnetic, with a net moment of 6.00 μB per formula unit (μ₀M = 0.517 T). The moments within atomic spheres, whose radii are about 0.4 of each atom's shortest bond and so grow with it, are Cr 2.72, S −0.04 μB.", "This is the lowest state found from six collinear starts. On the structure relaxed from parallel spins, rougher runs with fewer k-points give the states these energies in meV per Cr, by the share of Cr–Cr pairs that are opposed: parallel, 0; 1/4 at 3.63 Å and half at 6.29 Å, +8.6; 1/3 at 3.63 Å and 2/3 at 6.29 Å, +11.6; 2/3 at 3.63 Å and 1/3 at 6.29 Å, +34. With each relaxed and with the full k-points, the best other state lies 8.4 meV per Cr higher. The gap depends on that small lead: on the k-points of the final runs in SCAN, the opposed order at +8.4 meV per Cr has a gap about 0.8 eV wider than this one's. The list leaves out further states, from +39 up.", "Band gap (SCAN): 0.32 eV, from the top of the valence bands at Γ in the majority spin to the bottom of the conduction bands at Γ in the other. The least direct gap within one spin is 0.36 eV, at Γ."]}, "run_times": {"this_calculation": ["VASP, SCAN single point, 5 runs (14 atoms, light settings): from 4.0 min (16 k-points, spin-polarised) to 9.4 min (4×4×4 k-mesh, spin-polarised) on 4 vCPUs, summing to 33 min.", "VASP, SCAN single point, 5 runs (spin-polarised): from 7.1 min (14 atoms, 4×4×4 k-mesh) to 29 min (28 atoms, 32 k-points) on 16 vCPUs, summing to 71 min.", "The learned potential PET-OMat, finite-difference Hessian to precondition DFT's relaxation, 2 runs: 10 s (14 atoms) and 12 s (28 atoms) on 4 vCPUs (Intel Xeon).", "VASP, SCAN relaxation (14 atoms, 4×4×4 k-mesh, spin-polarised, 4 steps): 18 min on 16 vCPUs (Intel Xeon).", "VASP, SCAN relaxation (28 atoms, 32 k-points, spin-polarised, 5 steps): 71 min on 32 vCPUs (Intel Xeon).", "VASP, SCAN single point with band energies (14 atoms, 4×4×4 k-mesh, bands at 36 k-points, spin-polarised): 15 min on 16 vCPUs (AMD EPYC).", "Together these used 68 vCPU-hours."]}}